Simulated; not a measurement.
{"material": "P6₃/mmc Mo₂GaC(0001) on P4₂/n Hf₃Ge(110)", "family": "joints between two conductors", "design": {"substrate": "Hf3Ge", "film": "Mo2GaC", "fit": 1}, "method": "One abrupt interface between two stoichiometric slabs in vacuum, at 0 K, with the film strained to the substrate. Indices are on the axes of each space group's standard setting. Each crystal was relaxed beforehand in r²SCAN+rVV10 in VASP. The learned potential PET-MAD ranked its faces and endings, and with D3 chose the arrangement, and but for magnetic metals and some other magnets set the film's thinning and inner displacements and each slab's far face, which DFT holds as they are. r²SCAN+rVV10 in our DFT code (PAW, 480 eV, dipole correction) relaxed up to 6 Å on each side of the interface, and the same atoms of each slab alone, for up to three pairs of endings. The values are those of the pair with the highest work of separation less the cost of its two cuts, which is the potential's less what the bare slabs gain in DFT.", "check_against_measurements": {"summary": "The works were compared with published values for 30 pairs. The 6 pairs of solid elements, whose values rest on estimated surface energies, were 0.27 J/m² off (root mean square), but the 24 of a metal on a carbide, nitride or boride, mostly measured as liquid drops and then raised by 28% (the median by which the solid metals' calculated surface energies exceed their liquids' measured surface tensions), were 1.3 J/m² too high on average, and their differences hardly beat predicting none (1.15 against 1.26 J/m²). The work functions of 41 faces, nearly all of elements, were 0.31 eV off, and 0.11 eV too low on average. Works between other compounds, and the distance, are unchecked. About a fifth of the library was added after this comparison: most of its magnets, ordered alloys and semimetals, every crystal of over 24 atoms, and those with Pr, Nd or a noble gas.", "properties": {"work of separation": {"bar": "missed, with an error in a change of 1.18 J/m², against a bar of 0.45 and 1.44 for predicting no change", "least_change_taken_as_resolved": "1.45 J/m²"}, "contact potential": {"bar": "missed, with an error in a change of 0.41 eV, against a bar of 0.30 and 0.82 for predicting no change", "least_change_taken_as_resolved": "0.45 eV"}}}, "warnings": ["Only those faces of Hf₃Ge that have small cells were tried, so it may have one of lower energy.", "Nothing tests how far the two crystals would react in time, or whether this interface could be grown. Other faces, endings or oxygen contents can give very different values."], "substrate": {"formula": "Hf3Ge", "space_group": "P4_2/n", "lattice_lengths_A": [10.888, 10.888, 5.394], "face": "(110)", "cells_in_the_ending": 1, "outer_planes_before_relaxing": "Hf₄, Hf₄ at 0.5 Å, Hf₂ at 1.7 Å, Ge₂ at 2.2 Å", "on_the_relaxed_bare_face": "each element's outermost atom lies at a depth of 0.0 Å for Hf and 2.3 Å for Ge", "bare_work_function_eV": 3.91}, "film": {"formula": "Mo2GaC", "space_group": "P6_3/mmc", "lattice_lengths_A": [3.046, 3.046, 13.104], "face": "(0001)", "cells_in_the_ending": 1, "outer_planes_before_relaxing": "Mo, C at 1.2 Å, Mo at 2.3 Å", "on_the_relaxed_bare_face": "each element's outermost atom lies at a depth of 0.0 Å for Mo, 1.1 Å for C and 4.3 Å for Ga", "note": "The lattice lengths are the unstrained crystal's, and the bare levels the strained film's.", "bare_work_function_eV": 4.69}, "fit": "10 cells of Mo₂GaC(0001) on 1 of Hf₃Ge(110), with [1-100] along [001], in 83.0 Å² and 144 atoms; the film is strained by +2.2% and +1.1% in the plane and −2.2% along its normal", "values": {"work_of_separation_J_per_m2": 5.08, "shortest_distance_across_A": 2.71, "contact_potential_eV": 0.78}, "standard_errors": {}, "definitions": {"work_of_separation_J_per_m2": "The energy to part the interface into two relaxed slabs, with the film still strained.", "shortest_distance_across_A": "The shortest distance between an atom of the substrate and one of the film.", "contact_potential_eV": "The film's work function less the substrate's, on the bare faces that join."}, "search": ["the learned potential PET-MAD, with D3's dispersion, relaxed 48 placings of 6 pairs of endings, and has a work of separation of 5.51 J/m² for this one", "Hf₃Ge ends, before relaxing and in one cell of its face, in Hf₄, Hf₄ at 0.5 Å, Hf₂ at 1.7 Å, Ge₂ at 2.2 Å", "Mo₂GaC ends, before relaxing and in one cell of its face, in Mo, C at 1.2 Å, Mo at 2.3 Å"], "other_endings": ["in the same DFT with Hf₃Ge ending in Hf₄, Hf₂Ge₂ at 0.5 Å, Ge₂ at 1.1 Å, Hf₂ at 1.6 Å, which ranks 0.73 J/m² behind: contact potential +1.13 eV and work of separation 4.27 J/m², with a bare work function of 3.57 eV for Hf₃Ge and Mo–Ge nearest across (its joined cell's furthest atom, of Ge, moved 0.50 Å)", "in the same DFT with Hf₃Ge ending in Hf₂, Ge₂ at 0.5 Å, Hf₂Ge₂ at 1.1 Å, Hf₄ at 1.6 Å, which ranks 0.91 J/m² behind: contact potential +1.01 eV and work of separation 4.18 J/m², with a bare work function of 3.68 eV for Hf₃Ge and Mo–Ge nearest across (its joined cell's furthest atom, of Ge, moved 0.72 Å)"], "bonding": "shortest distance across 2.71 Å (Mo–Hf, the film's atom first); contacts within 1.17 times their covalent radii and 0.7 Å of both atoms' shortest: Mo–Hf 30.1 per nm² at 2.71–3.60 Å", "structure": {"cell_A": [[5.394, 0.0, 0.0], [0.0, 15.397, 0.0], [0.0, 0.0, 40.32]], "symbols": "Hf Hf Ge Ge Hf Hf Ge Ge Hf Hf Hf Hf Hf Hf Hf Hf Ge Ge Hf Hf Ge Ge Hf Hf Hf Hf Hf Hf Hf Hf Hf Hf Hf Hf Ge Ge Hf Hf Ge Ge Hf Hf Hf Hf Hf Hf Hf Hf Ge Ge Hf Hf Ge Ge Hf Hf Hf Hf Hf Hf Hf Hf Hf Hf Ga Mo C Mo Ga Mo C Mo Ga Mo C Mo Ga Mo C Mo Ga Mo C Mo Ga Mo C Mo Ga Mo C Mo Ga Mo C Mo Ga Mo C Mo Ga Mo C Mo Ga Mo C Mo Ga Mo C Mo Ga Mo C Mo Ga Mo C Mo Ga Mo C Mo Ga Mo C Mo Ga Mo C Mo Ga Mo C Mo Ga Mo C Mo Ga Mo C Mo", "substrate_atoms": 64, "positions_from_the_learned_potential_A": [[5.31, 3.61, 6.83], [2.78, 11.31, 6.83], [3.96, 1.28, 7.05], [4.13, 8.98, 7.05], [1.29, 0.91, 7.66], [1.4, 8.61, 7.66], [1.28, 5.86, 7.62], [1.41, 13.56, 7.61], [4.02, 6.43, 8.05], [4.07, 14.13, 8.05], [2.7, 3.6, 8.28], [5.39, 11.29, 8.28], [0.02, 4.12, 9.76], [2.67, 11.82, 9.76], [4.2, 1.31, 9.85], [3.89, 9.01, 9.85], [1.54, 1.88, 10.24], [1.16, 9.58, 10.24], [1.5, 6.84, 10.25], [1.2, 14.54, 10.24], [4.23, 6.46, 10.84], [3.86, 14.15, 10.84], [2.84, 4.04, 11.4], [5.26, 11.74, 11.4], [2.72, 0.79, 12.56], [5.37, 8.48, 12.56], [0.14, 2.39, 12.64], [2.56, 10.09, 12.64], [2.56, 13.01, 13.02], [0.14, 5.31, 13.02], [5.37, 14.61, 13.09], [2.72, 6.91, 13.09], [5.25, 11.36, 14.28], [2.84, 3.66, 14.28], [3.85, 8.95, 14.79], [4.24, 1.25, 14.79], [1.2, 8.57, 15.38], [1.5, 0.87, 15.38], [1.16, 13.51, 15.42], [1.54, 5.81, 15.42], [3.88, 14.11, 15.74], [4.2, 6.41, 15.74], [2.68, 11.28, 15.92], [0.02, 3.58, 15.92], [0.01, 11.77, 17.5], [2.71, 4.08, 17.5], [4.18, 8.98, 17.55], [3.92, 1.27, 17.57], [1.55, 9.59, 17.95], [1.16, 1.9, 17.96], [1.48, 14.51, 17.94], [1.19, 6.8, 17.92], [4.2, 14.06, 18.43], [3.87, 6.41, 18.45], [2.81, 11.62, 19.46], [5.28, 3.95, 19.45], [2.7, 8.45, 20.32], [0.04, 0.79, 20.34], [5.38, 10.04, 20.25], [2.69, 2.35, 20.26], [2.47, 5.33, 20.45], [0.18, 13.04, 20.47], [5.36, 7.0, 20.6], [2.79, 14.67, 20.62], [2.64, 8.38, 33.49], [1.73, 9.92, 31.43], [0.82, 8.38, 30.3], [2.62, 8.38, 29.14], [1.72, 9.92, 27.1], [2.62, 8.41, 25.05], [0.83, 8.42, 23.88], [1.71, 9.91, 22.67], [2.64, 11.46, 33.49], [1.73, 13.0, 31.43], [0.82, 11.46, 30.3], [2.62, 11.46, 29.14], [1.72, 13.0, 27.1], [2.62, 11.45, 25.05], [0.8, 11.45, 23.84], [1.77, 12.98, 22.77], [5.33, 9.92, 33.49], [4.42, 11.46, 31.43], [3.52, 9.92, 30.3], [5.32, 9.92, 29.14], [4.41, 11.46, 27.1], [5.32, 9.94, 25.03], [3.5, 9.96, 23.86], [4.41, 11.47, 22.68], [2.64, 14.54, 33.49], [1.73, 0.68, 31.43], [0.82, 14.54, 30.3], [2.62, 14.54, 29.14], [1.72, 0.68, 27.1], [2.64, 14.54, 25.06], [0.86, 14.52, 23.91], [1.69, 0.69, 22.78], [5.33, 13.0, 33.49], [4.42, 14.54, 31.43], [3.52, 13.0, 30.3], [5.32, 13.0, 29.14], [4.41, 14.54, 27.1], [5.34, 12.97, 25.05], [3.55, 12.98, 23.91], [4.45, 14.53, 22.82], [2.64, 2.23, 33.49], [1.73, 3.76, 31.43], [0.82, 2.22, 30.3], [2.62, 2.22, 29.14], [1.72, 3.76, 27.1], [2.62, 2.24, 25.03], [0.8, 2.23, 23.88], [1.7, 3.73, 22.7], [5.33, 0.69, 33.49], [4.42, 2.22, 31.43], [3.52, 0.68, 30.3], [5.32, 0.68, 29.14], [4.41, 2.22, 27.1], [5.32, 0.7, 25.07], [3.53, 0.7, 23.89], [4.41, 2.19, 22.69], [2.64, 5.31, 33.49], [1.73, 6.84, 31.43], [0.82, 5.3, 30.3], [2.62, 5.3, 29.14], [1.72, 6.84, 27.1], [2.63, 5.27, 25.03], [0.82, 5.28, 23.88], [1.74, 6.84, 22.81], [5.33, 3.77, 33.49], [4.42, 5.3, 31.43], [3.52, 3.76, 30.3], [5.32, 3.76, 29.14], [4.41, 5.3, 27.1], [5.29, 3.76, 25.04], [3.5, 3.75, 23.82], [4.44, 5.28, 22.7], [5.33, 6.84, 33.49], [4.42, 8.38, 31.43], [3.52, 6.84, 30.3], [5.32, 6.84, 29.14], [4.41, 8.38, 27.1], [5.32, 6.83, 25.04], [3.55, 6.81, 23.88], [4.39, 8.4, 22.79]], "relaxed_positions_A": [[5.31, 3.61, 6.83], [2.78, 11.31, 6.83], [3.96, 1.28, 7.05], [4.13, 8.98, 7.05], [1.29, 0.91, 7.66], [1.4, 8.61, 7.66], [1.28, 5.86, 7.62], [1.41, 13.56, 7.61], [4.02, 6.43, 8.05], [4.07, 14.13, 8.05], [2.7, 3.6, 8.28], [5.39, 11.29, 8.28], [0.02, 4.12, 9.76], [2.67, 11.82, 9.76], [4.2, 1.31, 9.85], [3.89, 9.01, 9.85], [1.54, 1.88, 10.24], [1.16, 9.58, 10.24], [1.5, 6.84, 10.25], [1.2, 14.54, 10.24], [4.23, 6.46, 10.84], [3.86, 14.15, 10.84], [2.84, 4.04, 11.4], [5.26, 11.74, 11.4], [2.72, 0.79, 12.56], [5.37, 8.48, 12.56], [0.14, 2.39, 12.64], [2.56, 10.09, 12.64], [2.56, 13.01, 13.02], [0.14, 5.31, 13.02], [5.37, 14.61, 13.09], [2.72, 6.91, 13.09], [5.25, 11.36, 14.28], [2.84, 3.66, 14.28], [3.85, 8.95, 14.79], [4.24, 1.25, 14.79], [1.2, 8.57, 15.38], [1.5, 0.87, 15.38], [1.16, 13.51, 15.42], [1.54, 5.81, 15.42], [3.89, 14.1, 15.74], [4.2, 6.4, 15.74], [2.67, 11.28, 15.89], [0.03, 3.57, 15.89], [0.01, 11.78, 17.49], [2.72, 4.09, 17.48], [4.18, 8.98, 17.57], [3.92, 1.28, 17.57], [1.55, 9.59, 17.96], [1.15, 1.91, 17.97], [1.5, 14.5, 17.96], [1.2, 6.79, 17.94], [4.21, 14.09, 18.45], [3.88, 6.41, 18.46], [2.81, 11.64, 19.46], [5.24, 3.95, 19.47], [2.69, 8.44, 20.32], [0.05, 0.78, 20.33], [5.35, 10.05, 20.25], [2.7, 2.36, 20.25], [2.47, 5.32, 20.46], [0.2, 13.02, 20.47], [5.36, 6.99, 20.65], [2.8, 14.69, 20.67], [2.64, 8.38, 33.48], [1.72, 9.92, 31.42], [0.82, 8.38, 30.28], [2.62, 8.38, 29.13], [1.71, 9.91, 27.08], [2.61, 8.4, 25.04], [0.83, 8.42, 23.88], [1.71, 9.91, 22.65], [2.64, 11.46, 33.48], [1.72, 13.0, 31.42], [0.82, 11.46, 30.28], [2.62, 11.46, 29.13], [1.71, 12.99, 27.08], [2.62, 11.44, 25.04], [0.8, 11.44, 23.83], [1.76, 12.99, 22.77], [5.33, 9.92, 33.48], [4.42, 11.46, 31.42], [3.52, 9.92, 30.28], [5.31, 9.92, 29.13], [4.41, 11.45, 27.08], [5.33, 9.94, 25.02], [3.5, 9.95, 23.85], [4.41, 11.46, 22.68], [2.64, 14.54, 33.48], [1.72, 0.68, 31.42], [0.82, 14.54, 30.28], [2.62, 14.54, 29.13], [1.71, 0.68, 27.08], [2.63, 14.53, 25.07], [0.86, 14.52, 23.92], [1.7, 0.67, 22.79], [5.33, 13.0, 33.48], [4.42, 14.54, 31.42], [3.52, 13.0, 30.28], [5.31, 13.0, 29.13], [4.41, 14.53, 27.08], [5.33, 12.97, 25.05], [3.55, 12.97, 23.91], [4.44, 14.52, 22.82], [2.64, 2.22, 33.48], [1.72, 3.76, 31.42], [0.82, 2.22, 30.28], [2.62, 2.22, 29.13], [1.71, 3.76, 27.08], [2.62, 2.23, 25.02], [0.79, 2.23, 23.88], [1.68, 3.73, 22.7], [5.33, 0.68, 33.48], [4.42, 2.22, 31.42], [3.52, 0.68, 30.28], [5.31, 0.68, 29.13], [4.41, 2.22, 27.08], [5.31, 0.7, 25.05], [3.52, 0.7, 23.88], [4.4, 2.18, 22.67], [2.64, 5.3, 33.48], [1.72, 6.84, 31.42], [0.82, 5.3, 30.28], [2.62, 5.3, 29.13], [1.71, 6.84, 27.08], [2.62, 5.26, 25.02], [0.81, 5.27, 23.87], [1.72, 6.84, 22.83], [5.33, 3.76, 33.48], [4.42, 5.3, 31.42], [3.52, 3.76, 30.28], [5.31, 3.76, 29.13], [4.41, 5.3, 27.08], [5.29, 3.75, 25.02], [3.49, 3.74, 23.81], [4.42, 5.28, 22.69], [5.33, 6.84, 33.48], [4.42, 8.38, 31.42], [3.52, 6.84, 30.28], [5.31, 6.84, 29.13], [4.41, 8.38, 27.08], [5.31, 6.82, 25.05], [3.54, 6.8, 23.89], [4.39, 8.38, 22.8]], "largest_force_eV_per_A": 0.031}, "run_times": ["structure search with the learned potential PET-MAD and D3 (144 atoms): 228 s on 16 vCPUs (AMD EPYC).", "r²SCAN+rVV10 relaxation of a slab in our DFT code, 7 runs (64 to 144 atoms): 143 to 1,695 s each on 16 vCPUs (Intel Xeon).", "r²SCAN+rVV10 single point of a slab in our DFT code, 7 runs (64 to 144 atoms): 31 to 980 s each on 16 vCPUs (Intel Xeon)."]}